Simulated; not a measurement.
{"formula": "Sc4AlGeN2", "space_group": "P-6m2", "property": "optical response and colour of a metal", "method": {"name": "r²SCAN", "program": "dft", "known_error": "In our tests on 21 metals, its reflectance near 633 nm missed the measured one by 4 percentage points in the median, but by 19 to 28 in copper, TiN and AuAl₂, and in an earlier test by 38 in VN."}, "notes": ["The spectrum is that of independent particles, without local fields or spin–orbit coupling. The free electrons' damping isn't calculated, but taken as 0.1 eV. The transitions between bands are smeared by 0.1 eV, and their lifetimes, which would smooth peaks and dips, are left out.", "A reflectance is a flat surface's at normal incidence, and the colour is that of its mirror reflection in daylight. They and ε are means over polarisations. The film is free-standing and has that mean ε, and the sunlight is AM1.5G. The sphere is far smaller than the wavelength, and a value for a range is a mean over photon energy.", "The lowest plasmon is taken as the first energy at which ε₁ rises through zero with an ε₂ under 2, or under 5 if that zero is sharp. The strongest peak of energy loss can lie far higher. Over 8 eV ε₁ often grazes zero, so the plasmon can be many eV wide, and another zero could have counted. Its energy hasn't been tested against measurement."], "structure": {"cell": {"a": 3.221, "c": 14.007}, "sites": [["Sc", "2g", 0, 0, 0.3447], ["Sc", "2h", "1/3", "2/3", 0.1703], ["Al", "1a", 0, 0, 0], ["Ge", "1d", "1/3", "2/3", 0.5], ["N", "2i", "2/3", "1/3", 0.2583]], "relaxed_in": "r²SCAN", "starting_structure": "a calculated one from the Open Quantum Materials Database"}, "values": {"unscreened_plasma_energy_of_free_electrons_eV": 3.91, "least_unscreened_plasma_energy_over_polarisations_eV": 1.3, "polarisation_of_plasmon_and_onset": "across c", "lowest_plasmon_eV": 13.67, "interband_onset_eV": null, "reflectance_percent": {"450 nm": 49, "550 nm": 47, "633 nm": 50, "650 nm": 52}, "permittivity_at_633_nm": {"ε1": 0.05, "ε2": 11}, "interband_ε2": {"0.5 eV": 28, "0.75 eV": 25, "1 eV": 28, "1.25 eV": 33, "1.5 eV": 17, "2 eV": 11, "3 eV": 9.0, "5 eV": 7.6}, "colour_CIELAB": {"L*": 75, "a*": 1, "b*": 0, "C*": 1}, "sunlight_absorbed_by_an_opaque_piece_percent": 46, "daylight_through_a_10_nm_film_percent": 36, "width_of_hyperbolic_range_eV": 0.0, "absorption_of_a_small_sphere_in_water_um2_per_um3": {"400 to 700 nm": 21, "700 to 1350 nm": 5.2}, "mean_interband_ε2_from_800_to_2500_nm": 27}, "ground_state": {"method": "r²SCAN", "program": "dft", "energy_above_hull_meV_per_atom": 141, "magnetic_order": "none"}, "notes_on_the_results": {"notes": ["The free electrons' plasma energy is 3.91 eV (4.7 across c and 1.3 along c). The plasmon is given for light polarised across c, where the crystal conducts best. That polarisation's ε₁ first rises through zero at 0.87 eV, but with an ε₂ of 32 that is too damped to count as a plasmon. The lowest zero that is sharp, or has little loss, is the plasmon at 13.67 eV.", "Up to 8 eV, the mean ε₂ of the transitions between bands has local peaks of 38 at 1.2 eV and 8.5 at 6.3 eV. For light polarised across c, the ε₂ of the transitions between bands is already over 1 at 0.3 eV, the lowest energy that is looked at, so no onset is given. A clear window, in which it stays under 1 just above the plasmon, is looked for only where the plasmon lies under 5 eV.", "At 633 nm, by axis, ε is −5.7 + 11i across c and 12 + 9.4i along c. Depending on the polarisation, it reflects 57% across c and 37% along c, a contrast of 20 points.", "The absorption of a small sphere of it in water has no strong, clear peak between 0.5 and 5 eV, but rises to 50 μm² per μm³ by 5 eV. The sphere's plasmon needs ε₁ near −3.5 and a small ε₂.", "From 1.14 eV to 3.40 eV, ε₁ is negative for one polarisation and positive for another, and that is the widest of several such stretches. But to count as hyperbolic it has to be larger in size than ε₂ in both, and no such range is 0.05 eV wide. Within that stretch it comes nearest at 1.52 eV, where ε is −17 + 20i across c and 8.8 + 9.0i along c."]}, "run_times": {"this_property": ["r²SCAN single point with independent-particle optics (8 atoms, 588 k-points, 96 bands, k·p interpolation between the k-points): 49 s on 4 vCPUs (AMD EPYC)."]}}